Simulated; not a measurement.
{"formula": "RbAgHgCl5", "space_group": "C2/c", "property": "plasma frequency and Fermi velocity", "method": {"name": "r²SCAN+rVV10", "program": "The DFT code and BoltzTraP2 26.3.1", "known_error": "In our tests on 28 metals, its plasma frequencies missed the measured ones by 13% in the median and were mostly too high, most of all in the magnets Fe and FeSn, at 1.7 and 2.6 times the measured."}, "caution": "Some of these results are doubtful; see the notes after them.", "structure": {"cell": {"a": 8.858, "b": 11.084, "c": 9.873, "beta": 111.08}, "sites": [["Rb", "4e", 0, 0.3593, 0.25], ["Ag", "4a", 0, 0, 0], ["Hg", "4e", 0, 0.7443, 0.25], ["Cl", "4e", 0, 0.0338, 0.25], ["Cl", "8f", 0.1342, 0.2491, 0.5868], ["Cl", "8f", 0.2306, 0.4203, 0.9457]], "relaxed_in": "r²SCAN+rVV10", "starting_structure": "a calculated one from the Alexandria database"}, "values": {"plasma_frequency_eV": null, "rms_fermi_velocity_1e5_m_per_s": null, "resistivity_times_mean_free_path_1e-16_ohm_m2": null}, "ground_state": {"method": "r²SCAN+rVV10", "program": "dft", "energy_above_hull_meV_per_atom": 65, "magnetic_order": "none"}, "notes_on_the_results": {"notes": ["The sums over the Fermi surface are at 300 K, without spin–orbit coupling. The plasma frequency is Drude's, unscreened. All electrons are taken to have one mean free path λ, which isn't calculated. Correlations that make electrons heavier are left out. The figures below failed a check, so they are only a guide, and aren't given as values.", "The plasma frequency is 2.38 eV along c, 0.35 normal to the bc plane and 0.12 along b, with a root mean square of 1.39. The root-mean-square velocity is 4.29 × 10⁵ m/s. On their own k-mesh, these sums have 0.11 states per eV and atom at the Fermi level.", "The resistivity times λ is 41.0 × 10⁻¹⁶ Ω m² along c, 1000 normal to the bc plane and 9900 along b, with a harmonic mean of 118. A product of over 999 isn't given as a value, since it is only rough, and the k-mesh's noise can make it far too low.", "These figures aren't settled: between the two densest k-meshes that were used, the lowest, the middle and the highest plasma frequency differ by 0.02, 0.13 and 0.14 eV, and their root mean square by 6%.", "A plasma frequency under 0.2 eV may be mostly the k-mesh's noise.", "These figures fail our check of the slopes at some points, where the interpolated ones are about 7% too shallow.", "The remaining notes are on the crystal's structure and ground state.", "The ground state's bands, in r²SCAN+rVV10, touch or overlap only slightly, and that functional can close a real gap."]}, "run_times": {"this_property": ["r²SCAN+rVV10 single point with band energies, 36 runs (16 atoms, 63 k-points): from 12 s (bands at 151 k-points) to 92 s (bands at 320 k-points) on 16 vCPUs, summing to 25 min.", "BoltzTraP2, band interpolation and Boltzmann transport, 5 runs (16 atoms, 2 bands): from 3 s (54 irreducible k-points) to 49 s (2,713 irreducible k-points) on 4 vCPUs (AMD EPYC), summing to 63 s.", "BoltzTraP2, band interpolation and Boltzmann transport, 2 runs (16 atoms, 2 bands): 1.9 min (7,698 irreducible k-points) and 13 min (16,083 irreducible k-points) on 32 vCPUs (AMD EPYC).", "Together these used 15 vCPU-hours."]}}